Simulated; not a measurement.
{"formula": "MgSi2B12", "space_group": "Pnma", "property": "point defect", "of": {"defect": "B vacancy", "site": ["B", "4c", 0.3526, 0.25, 0.3454]}, "method": {"name": "r²SCAN supercell at one k-point, searched from several starting structures in PBEsol, corrected for its size, and set against HSE06's band edges", "program": "VASP 6.6.1, with our DFT code for the band edges and the permittivity, and pydefect 0.10.1 for the correction"}, "notes": ["The remaining notes are on the crystal's structure and ground state.", "The gap in r²SCAN is typically 20 to 30% too narrow, by our tests."], "caution": "Some of these results are doubtful; see the notes after them.", "values": {"host_band_gap_eV": 2.64, "stable_charges": [1, 0, -1, -2], "transition_levels": [{"charges": "+1/0", "above_valence_band_eV": 0.91, "below_conduction_band_eV": 1.73}, {"charges": "0/-1", "above_valence_band_eV": 1.57, "below_conduction_band_eV": 1.07}, {"charges": "-1/-2", "above_valence_band_eV": 2.12, "below_conduction_band_eV": 0.52}], "formation_energy_with_fermi_level_at_valence_band_top_eV": {"+1": 2.46, "0": 3.37, "-1": 4.94, "-2": 7.06, "-3": 9.89}, "formation_energy_with_fermi_level_in_mid_gap_eV": 3.37, "growth_for_these_energies": {"favours_the_defect": "most", "chemical_potentials_from_elements_at_0_K_eV": {"B": -0.14}, "in_equilibrium_with": ["elemental Si", "solid Mg₂Si from the Materials Project"]}, "opposite_growth": {"chemical_potentials_from_elements_at_0_K_eV": {"B": 0.0}, "in_equilibrium_with": ["elemental B"], "adds_to_formation_energy_eV": 0.14}, "unpaired_electrons": {"+1": 0, "0": 1, "-1": 2, "-2": 1}, "capture_of_a_carrier": {"charge_before": -1, "captures": "hole", "zero_phonon_line_eV": 1.57, "relaxation_energy_eV": 0.27, "mean_phonon_energy_meV": 58, "huang_rhys_factor": 4.6, "classical_barrier_to_nonradiative_capture_eV": 1.58, "emission_peak_if_radiative_eV": 1.3, "emission_width_at_300_K_eV": 0.33}}, "structure": {"cell": {"a": 11.003, "b": 6.113, "c": 8.377}, "sites": [["Mg", "4c", 0.0709, 0.25, 0.1589], ["Si", "4c", 0.0817, 0.25, 0.8679], ["Si", "4c", 0.4155, 0.25, 0.1012], ["B", "4c", 0.1007, 0.25, 0.4454], ["B", "4c", 0.1534, 0.25, 0.6487], ["B", "4c", 0.3526, 0.25, 0.3454], ["B", "4c", 0.403, 0.25, 0.5569], ["B", "8d", 0.1693, 0.5148, 0.9668], ["B", "8d", 0.1728, 0.017, 0.5301], ["B", "8d", 0.2082, 0.5919, 0.1662], ["B", "8d", 0.213, 0.091, 0.3335]], "relaxed_in": "r²SCAN", "starting_structure": "a measured one from the Crystallography Open Database"}, "ground_state": {"method": "r²SCAN", "program": "our DFT code", "energy_above_hull_meV_per_atom": 0, "magnetic_order": "none"}, "notes_on_the_results": {"notes": ["Charges from +3 to −3 were calculated, in a supercell of 120 atoms whose images lie 10.4 Å apart. There, at one mean-value k-point, away from Γ, VASP relaxed 21 defect structures with PBEsol, and then, with r²SCAN, the best at each charge that the defect held. A relaxation stops, often at its first step in the second functional, once it is predicted to gain under 4 meV more in the first or 8 meV in the second, and that gain is counted. One that runs out of steps may have up to 50 meV left. The size correction (after Kumagai and Oba) uses a static permittivity of 9.2 to 11.9 by axis. Of three sites it is on the one that is lowest at a charge of +1, by 0.67 and 0.98 eV in PBEsol. Its other charges were started only there, and on another site its levels may differ. Of the eight sites that B has, only three were calculated.", "Aligned by the mean electrostatic potential, HSE06's valence-band top lies 0.44 eV below r²SCAN's, and its conduction-band bottom 0.08 eV above r²SCAN's, whose gap is 2.11 eV with the supercell's settings. Unless it is said below, a deep level stays put while those edges move, so its depth changes by that edge's shift.", "At a charge of +1, its 5 nearest B (at first 1.78 to 1.86 Å away) move by up to 0.2 Å outwards and 0.2 Å inwards, and its nearest Si (at first 2.16 Å away) moves about 0.4 Å outwards. At a charge of 0, with one unpaired electron and 45% of the atoms' spin on one Si, its 5 nearest B (at first 1.78 to 1.86 Å away) move by up to 0.2 Å outwards and 0.2 Å inwards, and its nearest Si (at first 2.16 Å away) moves about 0.25 Å outwards. At a charge of −1, with two unpaired electrons and 42% of the atoms' spin on one Si and two B, its 5 nearest B (at first 1.78 to 1.86 Å away) move by up to 0.2 Å outwards and 0.1 Å inwards, and its nearest Si (at first 2.16 Å away) moves about 0.25 Å outwards. At a charge of −2, with one unpaired electron and 46% of the atoms' spin on one Si, its 5 nearest B (at first 1.78 to 1.86 Å away) move by under 0.05 Å on average, and its nearest Si (at first 2.16 Å away) moves about 0.35 Å outwards.", "At a charge of −1 the defect can capture a hole from the valence-band top, which frees 1.57 eV. The atoms then move, by 1.3 amu^½ Å in mass-weighted distance, and give 0.27 eV to phonons, so the emission peaks at 1.30 eV. Of that relaxation, 0.05 eV is the correction for the cell's size, mostly for the ions' polarisation beyond it. The motion and its forces are only those within the cell. By the forces that set off that motion, the phonons' mean energy is 58 meV, and so the Huang–Rhys factor is 4.6. That makes the band 0.29 eV wide at half its height in the cold, and 0.33 eV at 300 K. The two states' parabolas cross 1.6 eV up, which is the classical barrier to capture without light. Any error in HSE06's gap passes into these energies. Stiff modes rule the phonons' mean energy, so the Huang–Rhys factor is a lower bound. In our tests in GaN, this method's emission peaks were 0.15 to 0.9 eV too low.", "These numbers aren't settled, and are only for information. With the Fermi level at the valence-band top, the formation energy came out at 3.83 eV at a charge of +3.", "The size correction reaches 1.8 eV, so the energy at a charge of −3 is less sure. Each charge's spin was chosen at a k-point that splits degenerate levels, and in PBEsol unless another came close there, so a higher one may be the true one. HSE06 often makes so wide a gap too narrow, by a few tenths of an eV or, in the widest, by over 2 eV, so levels may lie further from one edge or both than is given, and one just inside the true gap may be missed. The edges' error also passes into the formation energies of charged states, and of those with a shallow or localised carrier."], "on_the_method": {"known_error": "This sort of defect wasn't checked systematically, but donors' levels deeper than 0.1 eV were 0.4 eV from measured ones on average, and anion vacancies' 0.6 eV; formation energies were 0.5 eV off for Schottky and Frenkel pairs, nearly all in halides, and a like calculation of neutral oxygen vacancies was 0.8 eV off."}}, "run_times": {"this_property": ["Our DFT code, r²SCAN single point (60 atoms, 16 k-points): 11 s on 4 vCPUs (AMD EPYC).", "Our DFT code, HSE06 single point with band energies (60 atoms, 16 k-points, bands at 4 k-points): 3.1 min on 32 vCPUs (AMD EPYC).", "Our DFT code, r²SCAN single point with band energies (60 atoms, 54 k-points, bands at 4 k-points): 25 s on 16 vCPUs (Intel Xeon).", "Our DFT code, r²SCAN DFPT Γ-point phonons, permittivity and Born charges with their ground state (60 atoms, 36 k-points, further k-points of its own for the field's response): 2.7 min on 16 vCPUs (Intel Xeon).", "pydefect, finite-size charge corrections, 24 runs: 2 to 4 s each on 4 vCPUs, summing to 64 s.", "Its runs, timed or not, include those on the perfect crystal, and any on an element, but not those behind its hull of competing phases."]}}